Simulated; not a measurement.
{"formula": "SrCuCrS3", "space_group": "P2_1/m", "property": "lattice thermal conductivity", "of": {"temperature_K": 600}, "method": {"name": "the phonons' Boltzmann equation with three-phonon, four-phonon and isotope scattering but none by spins, and wave-like tunnelling between branches, on forces from r²SCAN", "program": "The DFT code, phono3py 4.13 and FourPhonon 1.3, with our own scripts for the force constants", "known_error": "In our test of r²SCAN near 300 K on 7 crystals with such strongly damped phonons, it was typically a factor of 1.4 from the measured value, and mostly too low. None of those was a metal or a magnet, or held hydrogen."}, "notes": ["The crystal is taken as perfectly ordered, and any mixing of its elements on one kind of site, as in a solid solution, would usually lower the conductivity, and greatly if their masses differ widely.", "The conductivity is a mean over directions, for the perfect lattice as it is at 0 K, whether or not that survives to this temperature.", "The force constants were fitted to the forces in 58 randomly displaced supercells, with Born charges found by perturbation theory with PBEsol+U, on the crystal as relaxed in that, with a U of 2.8 eV on Cr.", "The forces are those of the antiferromagnetic state that was calculated, at 0 K. Heat that the spins carry is left out, and so is their scattering of phonons. That scattering would lower the lattice's part, above all where the spins are disordered. In our test at 300 K, MnF₂, MnO and MnTe, and NiO and Fe₂O₃ with a U, came out at 0.7 to 1.4 times their measured conductivities, but Cr₂O₃ at 3.4 times.", "The strongest bonds set the cubic forces' share, which says little of a loosely held atom.", "The carriers' medians are weighted by the heat that each mode carries, and that of the free path needn't be the product of the other two. These medians follow whichever modes still carry the heat, so more scattering can raise them.", "The carriers' speed along a direction is only its part that way, and the figures that name no direction are of the mean.", "Branches are counted from the lowest at each wavevector.", "The phonons' mesh has 735 wavevectors, and a listed mode's share of the heat is that of all its equivalent wavevectors together. The modes nearest Γ also stand for the longer waves that the mesh misses, so their shares, and those of the lowest frequencies, depend on the mesh. The four-phonon rates are sampled at random, so the lifetime and share of a mode that is scattered mostly that way can be far off.", "Tunnelling between branches is in the conductivity, and is left out of the shares of the heat and of the medians.", "An element's sites are numbered in the order in which the structure lists them.", "The heat capacity and the diffusivity too are the vibrations' alone.", "Wavevectors q are in the reciprocal axes of the conventional cell.", "The remaining notes are on the crystal's structure and ground state.", "r²SCAN can choose the wrong magnetic order, or give one to a crystal that really has none."], "caution": "Some of these results are doubtful; see the notes after them.", "structure": {"cell": {"a": 7.565, "b": 3.744, "c": 8.47, "beta": 106.69}, "sites": [["Sr", "2e", 0.2105, 0.25, 0.2556], ["Cu", "2e", 0.0836, 0.25, 0.5918], ["Cr", "2e", 0.6707, 0.25, 0.1521], ["S", "2e", 0.1198, 0.25, 0.8688], ["S", "2e", 0.5433, 0.25, 0.8571], ["S", "2e", 0.7544, 0.25, 0.4562]], "relaxed_in": "r²SCAN", "starting_structure": "a calculated one from the Open Quantum Materials Database"}, "values": {"conductivity_W_per_m_K": 1.5, "conductivity_by_axis_W_per_m_K": {"a": 1.0, "b": 2.1, "c": 1.3}, "principal_conductivities_W_per_m_K": [1.0, 1.4, 2.1], "isotopically_pure_conductivity_W_per_m_K": 1.5, "conductivity_in_100_nm_grains_W_per_m_K": 1.2, "conductivity_by_axis_within_one_100_nm_grain_W_per_m_K": {"a": 0.79, "b": 1.8, "c": 0.99}, "frequency_below_which_heat_is_carried_in_100_nm_grains_cm-1": {"50%": 51, "90%": 192}, "percent_of_heat_by_the_lowest_three_branches_in_100_nm_grains": 67, "lattice_thermal_diffusivity_mm2_per_s": 0.71, "isochoric_heat_capacity_MJ_per_m3_K": 2.12, "heat_carriers": {"median_free_path_nm": 17, "median_speed_km_per_s": 2.8, "median_lifetime_ps": 5.4, "percent_of_heat_capacity_that_carries_half_the_heat": 0.51}, "heat_carriers_along_the_best_direction": {"median_speed_km_per_s": 2.0, "median_lifetime_ps": 3.5, "percent_of_heat_capacity_that_carries_half_the_heat": 0.89}, "heat_carriers_along_the_worst_direction": {"median_speed_km_per_s": 2.2, "median_lifetime_ps": 8.2, "percent_of_heat_capacity_that_carries_half_the_heat": 0.15}, "frequency_below_which_heat_is_carried_cm-1": {"50%": 45, "90%": 169}, "percent_of_heat_by_frequency_cm-1": {"0 to 25": 15, "25 to 50": 41, "50 to 75": 19, "75 to 100": 5, "100 to 125": 3, "125 to 150": 3, "150 to 175": 3, "175 to 200": 3, "200 to 225": 2, "225 to 250": 1, "over 250": 4}, "percent_of_heat_by_branch": {"1": 28, "2": 22, "3": 24, "4": 3, "5": 1, "6": 2, "7 to 36": 20}, "modes_that_carry_the_most_heat": [{"branch": 3, "at": "q = (0, 1/15, 0)", "equivalent_wavevectors": 2, "frequency_cm-1": 35, "speed_km_per_s": 5.7, "lifetime_ps": 15, "percent_of_heat": 3.5}, {"branch": 3, "at": "q = (1/7, 0, 0)", "equivalent_wavevectors": 2, "frequency_cm-1": 27, "speed_km_per_s": 4.0, "lifetime_ps": 28, "percent_of_heat": 3.5}, {"branch": 1, "at": "q = (0, 1/15, 0)", "equivalent_wavevectors": 2, "frequency_cm-1": 18, "speed_km_per_s": 3.0, "lifetime_ps": 46, "percent_of_heat": 2.9}, {"branch": 3, "at": "q = (1/7, 0, −1/7)", "equivalent_wavevectors": 2, "frequency_cm-1": 37, "speed_km_per_s": 4.7, "lifetime_ps": 17, "percent_of_heat": 2.8}, {"branch": 2, "at": "q = (0, 0, 1/7)", "equivalent_wavevectors": 2, "frequency_cm-1": 18, "speed_km_per_s": 3.0, "lifetime_ps": 46, "percent_of_heat": 2.8}, {"branch": 3, "at": "q = (0, 1/15, 1/7)", "equivalent_wavevectors": 4, "frequency_cm-1": 45, "speed_km_per_s": 5.1, "lifetime_ps": 8.6, "percent_of_heat": 2.7}, {"branch": 1, "at": "q = (0, 0, 1/7)", "equivalent_wavevectors": 2, "frequency_cm-1": 16, "speed_km_per_s": 3.1, "lifetime_ps": 40, "percent_of_heat": 2.6}, {"branch": 2, "at": "q = (1/7, 1/15, 0)", "equivalent_wavevectors": 4, "frequency_cm-1": 27, "speed_km_per_s": 3.1, "lifetime_ps": 18, "percent_of_heat": 2.2}], "heat_capacity_weighted_anharmonic_linewidth_percent_of_frequency": 6.2, "cubic_forces_at_classical_thermal_displacements_percent_of_harmonic": 27, "four_phonon_percent_of_heat_carrying_phonons_scattering": 15, "tunnelling_percent_of_conductivity": 17}, "ground_state": {"method": "r²SCAN", "program": "dft", "energy_above_hull_meV_per_atom": 31, "magnetic_order": "antiferromagnetic"}, "notes_on_the_results": {"notes": ["The direction of the lowest principal value lies 12° from a.", "The conductivity would be 18% higher without four-phonon scattering, and 1% lower in the relaxation-time approximation.", "Our own correction for the longest sound waves, which phono3py's mesh samples poorly, gives 13% of the conductivity.", "The grains' walls are taken to scatter every phonon. The conductivity in grains includes 0.26 W/(m K) of tunnelling, which was calculated again with the walls' scattering added to the modes' widths. The values by axis within one grain include tunnelling.", "Tunnelling isn't calculated again for the mean values without four-phonon scattering and with one isotope of each element, but is held at 0.26 W/(m K).", "By the fitted force constants, the lowest optical mode at Γ is 64 cm⁻¹, with 41% of its kinetic energy on Cu, 34% on Sr and 20% on S (13% on S3); and the lowest mode of the waves that double the cell, at q = (1/2, 0, 1/2), is 32 cm⁻¹, with 37% of its kinetic energy on Cu, 35% on S (19% on S3 and 11% on S2) and 17% on Cr. Under 40 cm⁻¹ the fit can be off by tens of cm⁻¹, and can hide a weak instability. A mode can be low because its atoms are heavy, so these shares needn't show which atom is held most loosely.", "At 600 K its phonons are strongly damped. Heat then also shifts their frequencies, which is left out, and can change the value by a third or more.", "A separate calculation of its harmonic spectrum, by frozen waves, found no imaginary mode at its own wavevectors.", "The remaining notes are on the crystal's structure and ground state.", "Without a U, the gap in r²SCAN of a compound with moments on an open d shell can be several times too narrow."]}, "run_times": {"this_property": ["Drawing of randomly displaced supercells: 2 s on 4 vCPUs (AMD EPYC).", "r²SCAN single point, 62 runs (spin-polarised): from 40 s (96 atoms, 5 k-points) to 5.6 min (120 atoms, 12 k-points) on 16 vCPUs, summing to 1.7 h.", "PBEsol+U single point, 12 runs (24 atoms, spin-polarised): from 19 s (15 k-points, light settings) to 45 s (18 k-points) on 4 vCPUs (Intel Xeon), summing to 6.2 min.", "PBEsol+U single point, 2 runs (24 atoms, spin-polarised): 32 s (84 k-points) and 46 s (96 k-points) on 16 vCPUs (Intel Xeon).", "PBEsol+U search for the lowest filling of the orbitals, 2 runs (24 atoms, spin-polarised, light settings): 20 s (8 k-points) and 28 s (6 k-points) on 4 vCPUs (Intel Xeon).", "PBEsol+U relaxation (24 atoms, 48 k-points, spin-polarised, 6 steps): 14 s on 16 vCPUs (AMD EPYC).", "PBEsol+U single point with band energies, 4 runs (24 atoms, 84 k-points, spin-polarised): from 24 s (bands at 26 k-points) to 84 s (bands at 114 k-points) on 16 vCPUs (Intel Xeon), summing to 2.8 min.", "PBEsol+U DFPT permittivity and Born charges with their ground state (24 atoms, 84 k-points, 180-point k-mesh for the density and further k-points of its own for the field's response, spin-polarised): 5.3 min on 32 vCPUs (Intel Xeon).", "phono3py and FourPhonon, phonon Boltzmann transport with three-phonon scattering and randomly sampled four-phonon processes, after a fit of force constants to given forces (12 atoms, 735 three-phonon q-points): 4.6 min on 16 vCPUs (AMD EPYC).", "Together these used 33 vCPU-hours."]}}